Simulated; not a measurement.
{"formula": "CaLaCo4As4", "space_group": "P4/mmm", "property": "magnetic moments under pressure", "method": {"name": "r²SCAN, from cells of slightly less and more volume with the shape and atoms relaxed, at 0 K", "program": "dft", "known_error": "In our tests of r²SCAN on three strongly magnetic metals, the net moment's fall with pressure was within 12% of the measured one in two of them, but three times too small in YFe₂, and in 29 crystals whose d ln m/d ln V was 1 or more, another meta-GGA found no magnetic order in half, and typically differed by a factor of two in the rest."}, "notes": ["The remaining notes are on the crystal's structure and ground state.", "r²SCAN puts the magnetic metals Cr, Fe and Co too low in energy beside many of their compounds, so one that has been made can seem unstable, most of all where that element is among its competing phases.", "r²SCAN can give a metal moments that are too large, or that the real one lacks, and can choose the wrong order."], "caution": "Some of these results are doubtful; see the notes after them.", "values": {"log_moment_slope_with_log_volume": null, "hydrostatic_bulk_modulus_GPa": 91.2}, "structure": {"cell": {"a": 4.034, "c": 10.32}, "sites": [["Ca", "1a", 0, 0, 0], ["La", "1d", 0.5, 0.5, 0.5], ["Co", "4i", 0, 0.5, 0.2428], ["As", "2g", 0, 0, 0.354], ["As", "2h", 0.5, 0.5, 0.1326]], "relaxed_in": "r²SCAN", "starting_structure": "a calculated one, made by putting other elements into a structure from the Materials Project or the Crystallography Open Database and relaxing it with the learned potential PET-OMat"}, "ground_state": {"method": "r²SCAN", "program": "dft", "energy_above_hull_meV_per_atom": 33, "magnetic_order": "ferromagnetic", "kind_of_order_is_decided_in_this_method": false}, "notes_on_the_results": {"notes": ["With 2% less and more volume (steps of 0.02 in ln V), and the shape and atoms relaxed, in the same magnetic order, the pressure changes by +1.91 and −1.73 GPa, which is a bulk modulus of 91.2 GPa. Each 1% of volume changes a by 0.16% and c by 0.67%.", "The integral of the spin density's size, which is 0.44 μB per atom, changes by −0.78% when squeezed and by +1.43% when stretched. Those make no single slope, as where the spin state changes. The squeezed side alone gives a d ln m/d ln V of 0.39 and the stretched side 0.72, and neither counts as a result.", "The remaining notes are on the crystal's structure and ground state.", "The magnetic order is undecided, since the lowest states are too close to rank with confidence."]}, "run_times": {"this_property": ["r²SCAN relaxation in a fixed cell, 7 runs (10 atoms, 576 k-points, spin-polarised): from 15 s (2 steps) to 35 s (4 steps) on 16 vCPUs (AMD EPYC), summing to 3.0 min."]}}